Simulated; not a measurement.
{"formula": "V3W", "space_group": "Cmcm", "property": "relaxed structure and formation energy", "method": {"name": "r²SCAN", "program": "dft", "known_error": "On magnetic metals in our tests, it missed measured formation enthalpies by 0.08 eV per atom and volumes by 2% on average. Its competing phases and elements may have used any of our builds. Put on one zero, their energies agreed within 0.13 meV per atom in nine of ten, but about one magnetic run in fifty ended in another state."}, "notes": ["A learned potential took the relaxation's first steps, and DFT finished it. No distortion of lower symmetry was looked for, except any that an order of spins or orbitals brings, so the crystal may be unstable against one.", "The values with spin–orbit coupling rest on a further run, with no atom moved and the spins started along c. All the others leave it out.", "The hull is built from a list of measured and predicted phases of these elements, in the same method. Most of those were relaxed by a learned potential and then loosely by DFT, which in a few left the potential's cell as it was.", "In our tests the cohesive energies of 22 transition metals missed by 0.4 eV per atom on average, and a compound carries its elements' errors in proportion.", "The states at the Fermi level are averaged over about 0.1 eV.", "A label such as V1 counts that element's sites, in the structure's order.", "The formation energy is relative to bcc V and bcc W.", "r²SCAN can give a metal moments that are too large, or that the real one lacks, and can choose the wrong order."], "values": {"formation_energy_eV_per_atom": -0.045, "energy_above_hull_meV_per_atom": 3, "cohesive_energy_eV_per_atom": 5.54, "band_gap_eV": 0.0, "states_at_fermi_level_per_eV_per_atom": 1.07, "unenhanced_sommerfeld_coefficient_mJ_per_K2_per_mol_of_atoms": 2.52, "density_g_per_cm3": 10.01, "volume_Å3_per_atom": 13.96, "magnetic_order": "antiferromagnetic", "kind_of_order_is_decided_in_this_method": true, "net_moment_μB_per_formula_unit": 0.0, "formation_energy_with_spin_orbit_eV_per_atom": -0.04, "band_gap_with_spin_orbit_eV": 0.0, "states_at_fermi_level_with_spin_orbit_per_eV_per_atom": 1.08, "dimensions_of_bonding": 3, "is_polar": false, "nearest_neighbours_Å": {"V–V": 2.59, "V–W": 2.61}, "neighbours": {"V1": "10 V (8 at 2.59 to 2.65 and 2 at 2.99 Å) and 4 W (2 at 3.03 and 2 at 3.04 Å)", "V2": "10 V (4 at 2.59 to 2.65 and 6 at 3.03 to 3.04 Å) and 4 W (1 at 2.61, 2 at 2.63 and 1 at 2.64 Å)", "W": "12 V (8 at 2.61 to 2.64 and 4 at 3.03 to 3.04 Å) and 2 W at 3.06 Å"}, "lowest_mixture_of_other_formulas": [{"formula": "V2W", "space_group": "P-3m1", "share_of_atoms": 0.643, "formation_energy_eV_per_atom": -0.06, "structure_is_from": "Alexandria"}, {"formula": "V9W", "space_group": "P2_1/m", "share_of_atoms": 0.357, "formation_energy_eV_per_atom": -0.027, "structure_is_by_analogy": true}], "energy_above_that_mixture_meV_per_atom": 3}, "structure": {"cell": {"a": 6.067, "b": 8.563, "c": 4.3}, "sites": [["V", "4c", 0, 0.1213, 0.25], ["V", "8g", 0.2495, 0.8755, 0.25], ["W", "4c", 0, 0.6275, 0.25]], "relaxed_in": "r²SCAN", "before_relaxation": {"source": "a calculated one from the Alexandria database", "space_group": "Cmcm", "cell": {"a": 6.111, "b": 8.618, "c": 4.301}, "sites": [["V", "4c", 0, 0.1219, 0.25], ["V", "8g", 0.2482, 0.8753, 0.25], ["W", "4c", 0, 0.6273, 0.25]]}}, "notes_on_the_results": {"notes": ["Another structure of this formula, one built by analogy with a form of V₃Mo, in space group Fm-3m, lies 2 meV per atom below the crystal, which counts as a tie, and has nearly the same volume."]}, "run_times": {"relaxation_and_ground_state": ["The learned potential PET-OMat, first guess at the structure, which DFT may not use (8 atoms): 9 s on 4 vCPUs (Intel Xeon).", "r²SCAN single point, 9 runs: from 7 s (8 atoms, 256 k-points, light settings) to 67 s (8 atoms, 256 k-points, spin-polarised, light settings) on 4 vCPUs (Intel Xeon), summing to 4.1 min.", "r²SCAN single point, 5 runs (spin-polarised): from 14 s (16 atoms, 128 k-points, light settings) to 38 s (16 atoms, 384 k-points) on 16 vCPUs (Intel Xeon), summing to 1.9 min.", "r²SCAN relaxation, 4 runs (spin-polarised): from 21 s (16 atoms, 180 k-points, 6 steps) to 38 s (8 atoms, 768 k-points, 5 steps) on 16 vCPUs (Intel Xeon), summing to 2.0 min.", "r²SCAN single point, 2 runs (16 atoms, 128 k-points, spin-polarised, light settings): 3.1 to 9.6 min each on 4 vCPUs (Intel Xeon).", "r²SCAN single point, 2 runs (16 atoms, spin-polarised, light settings): 53 s (144 k-points) and 80 s (128 k-points) on 16 vCPUs (Intel Xeon).", "r²SCAN single point with band energies (16 atoms, 384 k-points, bands at 205 k-points, spin-polarised): 49 s on 16 vCPUs (Intel Xeon).", "r²SCAN single point with density of states (16 atoms, 108 k-points, 864-point k-mesh for the density of states, spin-polarised): 33 s on 16 vCPUs (Intel Xeon).", "r²SCAN+SOC single point with density of states (16 atoms, 108 k-points, 864-point k-mesh for the density of states): 78 s on 16 vCPUs (Intel Xeon).", "Together these used 3.5 vCPU-hours."]}}